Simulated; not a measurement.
{"formula": "TmZn12", "space_group": "I4/mmm", "property": "electron–phonon coupling and superconductivity", "method": {"name": "Harmonic phonons and their coupling to the electrons by linear response in r²SCAN, without spin–orbit coupling, and then the isotropic Eliashberg equations, with an assumed μ* of 0.13, the conventional value (arXiv:cond-mat/9604124), which we take at the phonons' root mean square energy", "program": "our DFT code", "known_error": "In our tests on 39 superconductors it gave 0.3 to 5.5 times the measured transition temperature, and typically 1.3 times, on 20 its λ was typically 1.5 times the value inferred from experiment, and a few metals that hardly superconduct, or don't, got transitions of up to 12 K, but no crystal in those tests has 4f moments."}, "notes": ["The mesh of phonons stands for a supercell 15 Å wide. The electrons' smearing of 0.4 eV, with which the phonons were calculated, can hide a weak charge-density wave. For the sums over the Fermi surface, the phonons and their coupling were interpolated onto a much denser mesh.", "The 4f moments of Tm, which would break the pairs and could remove any transition, are left out.", "A transition temperature of zero means that none was found down to 0.1 K.", "The remaining notes are on the crystal's structure and ground state.", "Tm is calculated as trivalent, with its 4f electrons held in the core, so their moment and levels are left out. Its PAW file is pslibrary's, regenerated with an added f projector that was set by agreement with VASP."], "caution": "Some of these results are doubtful; see the notes after them.", "structure": {"cell": {"a": 8.716, "c": 5.112}, "sites": [["Tm", "2a", 0, 0, 0], ["Zn", "8f", 0.25, 0.25, 0.25], ["Zn", "8i", 0.3538, 0, 0], ["Zn", "8j", 0.2835, 0.5, 0]], "relaxed_in": "r²SCAN", "starting_structure": "a calculated one from the Materials Project"}, "values": {"electron_phonon_coupling_lambda": 0.29, "lambda_by_the_element_that_moves": {"Tm": 0.03, "Zn": 0.26}, "three_lowest_branches_share_of_lambda_percent": 20, "most_strongly_coupled_share_of_the_zone_that_gives_half_of_lambda_percent": 45, "superconducting_temperature_without_4f_moments_K": 0.0, "superconducting_temperature_at_other_mu_star_without_4f_moments_K": {"0.10": 0, "0.16": 0}, "superconducting_temperature_anisotropic_without_4f_moments_K": 0.0, "sommerfeld_coefficient_with_phonon_enhancement_mJ_per_K2_per_mol_of_formula_units": 6.8, "states_of_both_spins_at_fermi_level_per_eV_per_atom": 0.17, "plasma_energy_eV": 6.0, "root_mean_square_fermi_speed_1e6_m_per_s": 1.09, "coupling_weighted_logarithmic_mean_phonon_energy_meV": 12, "coupling_weighted_root_mean_square_phonon_energy_meV": 15, "lambda_times_mean_square_phonon_energy_meV2": 65, "phonon_energy_below_which_half_of_lambda_lies_meV": 12, "highest_phonon_energy_meV": 36}, "ground_state": {"method": "r²SCAN", "program": "our DFT code", "energy_above_hull_meV_per_atom": 0, "magnetic_order_without_4f_moments": "none"}, "notes_on_the_results": {"notes": ["With an eighth of the points on the mesh for the Fermi surface, λ comes out within 1%. The full mesh's density of states is within 3% of the converged one. The phonons' own mesh wasn't refined. The phonons were calculated directly at none of the wavevectors that would double the primitive cell, so an instability there could be missed."]}, "run_times": {"this_property": ["Our DFT code, r²SCAN single point, 2 runs (13 atoms): 8 s (45 k-points) and 36 s (500 k-points) on 4 vCPUs (Intel Xeon).", "Our DFT code, r²SCAN relaxation, 2 runs (13 atoms, 5 steps): 11 s (180 k-points) and 19 s (500 k-points) on 16 vCPUs (Intel Xeon).", "Our DFT code, r²SCAN DFPT electron–phonon coupling with its ground state, Boltzmann resistivity and Eliashberg equations (13 atoms, 6×6×6 k-mesh, 3×3×3 q-mesh, 16×16×16 fine k- and q-mesh): 39 min on 60 vCPUs (Intel Xeon).", "Together these used 40 vCPU-hours."]}}